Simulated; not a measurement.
{"formula": "Ba4PdAu3", "space_group": "Pmm2", "property": "plasma frequency and Fermi velocity", "method": {"name": "r²SCAN", "program": "The DFT code and BoltzTraP2 26.3.1", "known_error": "In our tests on 28 metals, its plasma frequencies missed the measured ones by 13% in the median and were mostly too high, most of all in the magnets Fe and FeSn, at 1.7 and 2.6 times the measured."}, "notes": ["BoltzTraP2 interpolated the bands from 946 irreducible k-points. The sums over the Fermi surface are at 300 K, without spin–orbit coupling. The plasma frequency is Drude's, unscreened. All electrons are taken to have one mean free path λ, which isn't calculated. Correlations that make electrons heavier are left out."], "values": {"plasma_frequency_eV": 3.47, "rms_fermi_velocity_1e5_m_per_s": 4.59, "resistivity_times_mean_free_path_1e-16_ohm_m2": 20.3, "lowest_plasma_frequency_eV": 2.52, "highest_plasma_frequency_eV": 4.04, "resistivity_times_mean_free_path_along_best_axis_1e-16_ohm_m2": 15.5, "resistivity_times_mean_free_path_along_worst_axis_1e-16_ohm_m2": 35.6}, "structure": {"cell": {"a": 4.483, "b": 4.85, "c": 12.136}, "sites": [["Ba", "1a", 0, 0, 0], ["Ba", "1b", 0, 0.5, 0.2785], ["Ba", "1c", 0.5, 0, 0.5111], ["Ba", "1d", 0.5, 0.5, 0.7774], ["Pd", "1a", 0, 0, 0.7139], ["Au", "1b", 0, 0.5, 0.5689], ["Au", "1c", 0.5, 0, 0.2198], ["Au", "1d", 0.5, 0.5, 0.0627]], "relaxed_in": "r²SCAN", "starting_structure": "a calculated one from the Alexandria database"}, "ground_state": {"method": "r²SCAN", "program": "dft", "energy_above_hull_meV_per_atom": 4, "magnetic_order": "none"}, "notes_on_the_results": {"notes": ["The plasma frequency is 4.04 eV along b, 3.66 along a and 2.52 along c, with a root mean square of 3.47. On their own k-mesh, these sums have 0.72 states per eV and atom at the Fermi level.", "The resistivity times λ is 15.5 × 10⁻¹⁶ Ω m² along b, 18.0 along a and 35.6 along c, with a harmonic mean of 20.3."]}, "run_times": {"this_property": ["r²SCAN single point with band energies (8 atoms, 160 k-points, bands at 64 k-points): 34 s on 4 vCPUs (AMD EPYC).", "r²SCAN single point with band energies, 6 runs (8 atoms, 160 k-points): from 15 s (bands at 150 k-points) to 49 s (bands at 946 k-points) on 16 vCPUs (AMD EPYC), summing to 3.0 min.", "BoltzTraP2, band interpolation and Boltzmann transport, 4 runs (8 atoms, 6 bands): from 3 s (64 irreducible k-points) to 7 s (946 irreducible k-points) on 4 vCPUs (Intel Xeon), summing to 18 s.", "Together these used 52 vCPU-minutes."]}}